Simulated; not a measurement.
{"formula": "HfMo2", "space_group": "P6_3/mmc", "property": "orbital make-up of the electronic states", "method": {"name": "r²SCAN, with Löwdin's projections of the states", "program": "our DFT code", "known_error": "In our tests on 61 crystals, our DFT code and VASP agreed within 0.05 eV on a centre and 1 point on a share nine times in ten, but another choice of orbitals often changes a share by 10 to 60% of itself, and typically moves a centre by 0.1 eV, or by 0.3 for an early metal's d and 0.7 for a metal's p."}, "notes": ["Our DFT code projects the states on free atoms' orbitals, made orthogonal by Löwdin's method, and our own script averages over energy, so counts and shares are approximate.", "A shell's centre is the mean energy of the middle 80% of its filled states, over all its element's atoms, and its marks are the means around their 10% and 90% points. Its count includes its share of the bonds, so a formally empty shell has one too.", "Energies are from the Fermi level, and states are counted down to −17 eV. A shell may have gaps between its marks, so its centre is a mean and needn't be a level. Weight in a distant band can pull a mark far out, and the centre too.", "Densities of states are of both spins, and are converged to about 5%, except beside narrow peaks and in dips. Those at the Fermi level are averaged over about 0.1 eV, so beside a steep edge they take in its tail.", "The rest of the states lies in shells that aren't named, such as most elements' outer s, or in no orbital, as between the atoms. Most metals' empty p shells aren't projected on, so their neighbours' counts and shares take in part of that weight.", "These states are calculated without spin–orbit coupling, which would split Hf 5d."], "values": {"filled_shells": {"Hf 5d": {"electrons_per_atom": 2.8, "centre_eV": -1.75, "lower_mark_eV": -3.8, "upper_mark_eV": -0.5}, "Mo 4d": {"electrons_per_atom": 5.2, "centre_eV": -2.32, "lower_mark_eV": -4.2, "upper_mark_eV": -0.8}}, "states_at_the_fermi_level_per_eV_per_atom": 0.55, "mean_states_per_eV_per_atom_in_ranges_from_the_fermi_level": {"−1.5 to 0 eV": 1.13, "−0.3 to 0 eV": 0.57, "0 to 0.3 eV": 0.46, "0 to 1.5 eV": 0.81}, "shares_at_the_fermi_level_percent": {"Mo 4d": 58, "Hf 5d": 28, "the rest": 14}, "states_at_the_fermi_level_per_eV_per_atom_of_its_element": {"Hf 5d": 0.46, "Mo 4d": 0.48}}, "structure": {"cell": {"a": 5.353, "c": 17.341}, "sites": [["Hf", "4e", 0, 0, 0.0949], ["Hf", "4f", "1/3", "2/3", 0.1564], ["Mo", "4f", "1/3", "2/3", 0.6234], ["Mo", "6g", 0.5, 0, 0], ["Mo", "6h", 0.8365, 0.673, 0.25]], "relaxed_in": "r²SCAN", "starting_structure": "a calculated one from the Materials Project"}, "ground_state": {"method": "r²SCAN", "program": "our DFT code", "energy_above_hull_meV_per_atom": 8, "magnetic_order": "none"}, "notes_on_the_results": {"notes": ["Within 1.5 eV of the Fermi level the density of states, per eV and atom and averaged over about 0.1 eV, is highest (1.51) at −0.95 eV. Within 1.5 eV of the Fermi level it is lowest (0.41) at +0.25 eV.", "The remaining notes are on the crystal's structure and ground state.", "The crystal lies 8 meV per atom above another structure of this formula, a measured one (COD 1522747) in space group Fd-3m."]}, "run_times": {"this_property": ["Our DFT code, r²SCAN single point with density of states (24 atoms, 192 k-points, 784-point k-mesh for the density of states): 63 s on 16 vCPUs (AMD EPYC)."]}}